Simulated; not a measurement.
{"formula": "Ni(UO2)2(PO4)2·12H2O", "space_group": "P-1", "property": "orbital make-up of the electronic states", "method": {"name": "r²SCAN+U+rVV10 (U = 2.4 eV on Ni), with Löwdin's projections of the states", "program": "our DFT code", "known_error": "In our tests on eleven compounds of Cr to Ni, VASP's U, which acts on other orbitals than our DFT code's, gave the d states 1 to 9 points more of the valence edge, in one made the lowest empty state another band's, and moved the d states' centre up by up to 0.4 eV and the anion's p down by up to 0.6 in the five where those were compared, while another choice of orbitals often changes a share by 10 to 60% of itself."}, "notes": ["Our DFT code projects the states on free atoms' orbitals, made orthogonal by Löwdin's method, and our own script averages over energy, so counts and shares are approximate.", "A shell's centre is the mean energy of the middle 80% of its filled states, over all its element's atoms, and its marks are the means around their 10% and 90% points. Its count includes its share of the bonds, so a formally empty shell has one too.", "What a shell has below the lowest energy that is counted, as in the 2s bands of N, O and F, is left out, so its count can be short.", "Energies are from the valence-band top, and states are counted down to −12 eV. A shell may have gaps between its marks, so its centre is a mean and needn't be a level. Weight in a distant band can pull a mark far out, and the centre too.", "The U lowers the filled states of the shell that it acts on and raises the empty ones, so these figures depend on its size.", "In reality the 5f states of U are much changed by spin–orbit coupling and by correlation, which are left out, so their figures are only a rough guide.", "The shares of the highest filled and the lowest empty state are means over any states that are degenerate with them. Those within 0.3 eV can differ, since a flatter band nearby can outweigh that state.", "The rest of the states lies in shells that aren't named, such as most elements' outer s, or in no orbital, as between the atoms. Most metals' empty p shells aren't projected on, so their neighbours' counts and shares take in part of that weight.", "The d shell of U is wide enough to take in part of the neighbours' states, so its weight in the filled states can be too high.", "The remaining notes are on the crystal's structure and ground state.", "In our tests on oxides of divalent Mn or Ni, the gap in r²SCAN with a U was mostly too narrow, by up to 1.8 eV.", "With spin–orbit coupling a gap in r²SCAN+U+rVV10 is usually too narrow, so it needn't be nearer the real one than the gap without.", "r²SCAN+U+rVV10 can choose the wrong magnetic order, or give one to a crystal that really has none."], "caution": "The crystal's structure or ground state is in some doubt; see the notes after the results.", "structure": {"cell": {"a": 6.91, "b": 6.913, "c": 10.953, "alpha": 81.81, "beta": 82.85, "gamma": 88.71}, "sites": [["Ni", "1a", 0, 0, 0], ["U", "2i", 0.2688, 0.7685, 0.4263], ["H", "2i", 0.0806, 0.5327, 0.8055], ["H", "2i", 0.105, 0.0644, 0.7436], ["H", "2i", 0.1037, 0.4311, 0.2671], ["H", "2i", 0.1358, 0.6515, 0.0896], ["H", "2i", 0.1474, 0.275, 0.0952], ["H", "2i", 0.2588, 0.9301, 0.8136], ["H", "2i", 0.2692, 0.8186, 0.0991], ["H", "2i", 0.2566, 0.2727, 0.96], ["H", "2i", 0.3461, 0.3767, 0.7514], ["H", "2i", 0.3844, 0.5565, 0.819], ["H", "2i", 0.4465, 0.1764, 0.274], ["H", "2i", 0.4386, 0.1874, 0.1322], ["P", "2i", 0.2461, 0.2558, 0.5023], ["O", "2i", 0.058, 0.1885, 0.5871], ["O", "2i", 0.0617, 0.4423, 0.1846], ["O", "2i", 0.1464, 0.0182, 0.8244], ["O", "2i", 0.1894, 0.7744, 0.0413], ["O", "2i", 0.2115, 0.187, 0.0382], ["O", "2i", 0.2326, 0.7301, 0.592], ["O", "2i", 0.2111, 0.4446, 0.4149], ["O", "2i", 0.315, 0.0968, 0.4211], ["O", "2i", 0.3093, 0.8141, 0.2598], ["O", "2i", 0.3064, 0.4366, 0.8257], ["O", "2i", 0.4027, 0.2896, 0.5851], ["O", "2i", 0.4774, 0.7859, 0.8071]], "relaxed_in": "r²SCAN+U+rVV10 (U = 2.4 eV on Ni)", "starting_structure": "a measured one from the Crystallography Open Database"}, "values": {"filled_shells": {"Ni 3d": {"electrons_per_atom": 8.2, "centre_eV": -1.58, "lower_mark_eV": -4.6, "upper_mark_eV": -0.2}, "U 6d": {"electrons_per_atom": 1.7, "centre_eV": -3.59, "lower_mark_eV": -6.3, "upper_mark_eV": -2.1}, "U 5f": {"electrons_per_atom": 2.6, "centre_eV": -1.88, "lower_mark_eV": -4.2, "upper_mark_eV": -0.6}, "H 1s": {"electrons_per_atom": 0.4, "centre_eV": -6.73, "lower_mark_eV": -7.4, "upper_mark_eV": -3.9}, "P 3p": {"electrons_per_atom": 1.0, "centre_eV": -5.27, "lower_mark_eV": -6.1, "upper_mark_eV": -2.9}, "O 2p": {"electrons_per_atom": 4.9, "centre_eV": -3.25, "lower_mark_eV": -7.1, "upper_mark_eV": -1.0}}, "shares_within_0.3_eV_of_the_valence_band_top_percent": {"O 2p": 54, "Ni 3d": 42, "U 5f": 1, "the rest": 2}, "shares_within_0.3_eV_of_the_conduction_band_bottom_percent": {"U 5f": 97, "O 2p": 2, "the rest": 1}, "shares_of_the_highest_filled_state_percent": {"O 2p": 64, "Ni 3d": 32, "the rest": 3}, "shares_of_the_lowest_empty_state_percent": {"U 5f": 100}, "other_spins_edge_below_the_valence_band_top_eV": 0.21, "other_spins_edge_above_the_conduction_band_bottom_eV": 0.0, "top_and_bottom_have_opposite_spins": false}, "ground_state": {"method": "r²SCAN+U+rVV10", "program": "our DFT code", "energy_above_hull_meV_per_atom": 0, "magnetic_order": "ferromagnetic", "kind_of_order_is_decided_in_this_method": false}, "notes_on_the_results": {"notes": ["The remaining notes are on the crystal's structure and ground state.", "The magnetic order is undecided, since the lowest states are too close to rank with confidence."]}, "run_times": {"this_property": ["Our DFT code, r²SCAN+U+rVV10 single point with density of states (53 atoms, 48 k-points, 384-point k-mesh for the density of states, spin-polarised): 6.6 min on 16 vCPUs (AMD EPYC)."]}}